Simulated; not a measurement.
{"formula": "Sc3MgZr4", "space_group": "P-1", "property": "optical response and colour of a metal", "method": {"name": "r²SCAN", "program": "dft", "known_error": "In our tests on 21 metals, its reflectance near 633 nm missed the measured one by 4 percentage points in the median, but by 19 to 28 in copper, TiN and AuAl₂, and in an earlier test by 38 in VN."}, "notes": ["The spectrum is that of independent particles, without local fields or spin–orbit coupling. The free electrons' damping isn't calculated, but taken as 0.1 eV. The transitions between bands are smeared by 0.1 eV, and their lifetimes, which would smooth peaks and dips, are left out.", "A reflectance is a flat surface's at normal incidence, and the colour is that of its mirror reflection in daylight. They and ε are means over polarisations. The film is free-standing and has that mean ε, and the sunlight is AM1.5G. The sphere is far smaller than the wavelength, and a value for a range is a mean over photon energy.", "The lowest plasmon is taken as the first energy at which ε₁ rises through zero with an ε₂ under 2, or under 5 if that zero is sharp. The strongest peak of energy loss can lie far higher. Over 8 eV ε₁ often grazes zero, so the plasmon can be many eV wide, and another zero could have counted. Its energy hasn't been tested against measurement."], "structure": {"cell": {"a": 3.132, "b": 6.159, "c": 10.488, "alpha": 103.78, "beta": 90.81, "gamma": 103.86}, "sites": [["Sc", "1a", 0, 0, 0], ["Sc", "2i", 0.0997, 0.6463, 0.7391], ["Mg", "1e", 0.5, 0.5, 0], ["Zr", "2i", 0.1903, 0.8784, 0.2522], ["Zr", "2i", 0.3618, 0.2367, 0.5149]], "relaxed_in": "r²SCAN", "starting_structure": "a calculated one from the Alexandria database"}, "values": {"unscreened_plasma_energy_of_free_electrons_eV": 2.06, "least_unscreened_plasma_energy_over_polarisations_eV": 1.77, "polarisation_of_plasmon_and_onset": "in the direction in which the crystal conducts best", "lowest_plasmon_eV": 14.22, "interband_onset_eV": null, "reflectance_percent": {"450 nm": 55, "550 nm": 57, "633 nm": 56, "650 nm": 56}, "permittivity_at_633_nm": {"ε1": -1.6, "ε2": 21}, "interband_ε2": {"0.5 eV": 77, "0.75 eV": 58, "1 eV": 47, "1.25 eV": 35, "1.5 eV": 27, "2 eV": 21, "3 eV": 13, "5 eV": 6.3}, "plasmonic_quality_−ε1/ε2_at_633_nm": 0.08, "colour_CIELAB": {"L*": 80, "a*": -1, "b*": 2, "C*": 2}, "sunlight_absorbed_by_an_opaque_piece_percent": 40, "daylight_through_a_10_nm_film_percent": 22, "width_of_hyperbolic_range_eV": 0.0, "absorption_of_a_small_sphere_in_water_um2_per_um3": {"400 to 700 nm": 15, "700 to 1350 nm": 4.8}, "mean_interband_ε2_from_800_to_2500_nm": 47}, "ground_state": {"method": "r²SCAN", "program": "dft", "energy_above_hull_meV_per_atom": 78, "magnetic_order": "none"}, "notes_on_the_results": {"notes": ["The free electrons' plasma energy is 2.06 eV (2.3 nearly perpendicular to the bc plane, 2.0 at 35° from c and 1.8 at 21° from b). The plasmon is given for light polarised in the direction in which the crystal conducts best. That polarisation's ε₁ first rises through zero at 0.48 eV, but with an ε₂ of 80 that is too damped to count as a plasmon. The lowest zero that is sharp, or has little loss, is the plasmon at 14.22 eV.", "For light polarised in the direction in which the crystal conducts best, the ε₂ of the transitions between bands is already over 1 at 0.3 eV, the lowest energy that is looked at, so no onset is given. A clear window, in which it stays under 1 just above the plasmon, is looked for only where the plasmon lies under 5 eV.", "At 633 nm, by axis, ε is −5.1 + 25i at 8° from c, −3.9 + 19i nearly perpendicular to the ac plane and 4.1 + 20i at 10° from a. Depending on the polarisation, the reflectance runs from 51 to 61%, a contrast of 11 points by the unrounded values.", "The absorption of a small sphere of it in water has no strong, clear peak between 0.5 and 5 eV, but rises to 85 μm² per μm³ by 5 eV. The sphere's plasmon needs ε₁ near −3.5 and a small ε₂.", "From 1.42 eV to 2.27 eV, ε₁ is negative for one polarisation and positive for another, and that is the widest of several such stretches. But to count as hyperbolic it has to be larger in size than ε₂ in both, and no such range is 0.05 eV wide. Within that stretch it comes nearest at 2.00 eV, where ε is −5.6 + 25i at 6° from c and 4.3 + 20i at 9° from a."]}, "run_times": {"this_property": ["r²SCAN single point with independent-particle optics (8 atoms, 352 k-points, 88-point k-mesh for the optics, 136 bands, k·p interpolation between the k-points): 41 s on 16 vCPUs (AMD EPYC)."]}}